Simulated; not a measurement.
{"formula": "Ca2LaMg5", "space_group": "I4/mmm", "property": "optical response and colour of a metal", "method": {"name": "r²SCAN", "program": "dft", "known_error": "In our tests on 21 metals, its reflectance near 633 nm missed the measured one by 4 percentage points in the median, but by 19 to 28 in copper, TiN and AuAl₂, and in an earlier test by 38 in VN."}, "notes": ["The spectrum is that of independent particles, without local fields or spin–orbit coupling. The free electrons' damping isn't calculated, but taken as 0.1 eV. The transitions between bands are smeared by 0.1 eV, and their lifetimes, which would smooth peaks and dips, are left out.", "A reflectance is a flat surface's at normal incidence, and the colour is that of its mirror reflection in daylight. They and ε are means over polarisations. The film is free-standing and has that mean ε, and the sunlight is AM1.5G. The sphere is far smaller than the wavelength, and a value for a range is a mean over photon energy.", "r²SCAN misplaces the f levels of La, so the transitions from or to them are unreliable.", "The lowest plasmon is taken as the first energy at which ε₁ rises through zero with an ε₂ under 2, or under 5 if that zero is sharp. The strongest peak of energy loss can lie far higher. Over 8 eV ε₁ often grazes zero, so the plasmon can be many eV wide, and another zero could have counted. Its energy hasn't been tested against measurement."], "values": {"unscreened_plasma_energy_of_free_electrons_eV": 3.17, "polarisation_of_plasmon_and_onset": "none, as they are those of the mean ε", "lowest_plasmon_eV": 10.24, "interband_onset_eV": null, "reflectance_percent": {"450 nm": 58, "550 nm": 69, "633 nm": 66, "650 nm": 65}, "permittivity_at_633_nm": {"ε1": -11, "ε2": 19}, "interband_ε2": {"0.5 eV": 66, "0.75 eV": 56, "1 eV": 34, "1.25 eV": 25, "1.5 eV": 20, "2 eV": 18, "3 eV": 7.0, "5 eV": 3.0}, "plasmonic_quality_−ε1/ε2_at_633_nm": 0.56, "colour_CIELAB": {"L*": 86, "a*": -2, "b*": 7, "C*": 8}, "sunlight_absorbed_by_an_opaque_piece_percent": 35, "daylight_through_a_10_nm_film_percent": 31, "width_of_hyperbolic_range_eV": 0.0, "absorption_of_a_small_sphere_in_water_um2_per_um3": {"400 to 700 nm": 25, "700 to 1350 nm": 5.7}, "mean_interband_ε2_from_800_to_2500_nm": 38}, "structure": {"cell": {"a": 5.486, "c": 15.358}, "sites": [["Ca", "4e", 0, 0, 0.2571], ["La", "2a", 0, 0, 0], ["Mg", "2b", 0, 0, 0.5], ["Mg", "8g", 0, 0.5, 0.1185]], "relaxed_in": "r²SCAN", "starting_structure": "a calculated one from the Alexandria database"}, "ground_state": {"method": "r²SCAN", "program": "dft", "energy_above_hull_meV_per_atom": 51, "magnetic_order": "none"}, "notes_on_the_results": {"notes": ["With the transitions between bands, the lowest plasmon lies at 10.24 eV, where the mean ε₁ rises through zero and ε₂, with the free electrons' part, is 0.14.", "The mean ε₂ of the transitions between bands is already over 1 at 0.3 eV, the lowest energy that is looked at, so no onset is given. A clear window, in which it stays under 1 just above the plasmon, is looked for only where the plasmon lies under 5 eV.", "At 633 nm, depending on the polarisation, it reflects 64% across c and 70% along c, a contrast of 6 points.", "The absorption of a small sphere of it in water has no strong, clear peak between 0.5 and 5 eV, but rises to 150 μm² per μm³ by 5 eV. The sphere's plasmon needs ε₁ near −3.5 and a small ε₂."]}, "run_times": {"this_property": ["r²SCAN single point with independent-particle optics (8 atoms, 256 k-points, 127 bands, k·p interpolation between the k-points): 47 s on 4 vCPUs (AMD EPYC)."]}}